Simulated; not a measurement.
{"formula": "Zn2MnTaO6", "space_group": "P1", "property": "surface energy and band edges", "of": {"face": "(0 1 1)", "terminations": ["O, with Mn at 0.47 Å, O at 0.96 Å and Zn at 1.41 Å beneath it as cut", "O, with Zn at 0.32 Å, O at 0.63 Å and Ta at 1.17 Å beneath it as cut"]}, "method": {"name": "r²SCAN+U (U = 1.7 eV on Mn) on a slab", "program": "dft"}, "notes": ["The slab's two sides differ, so its energy and stress are their means, and any pair of numbers is in the order of the terminations.", "With a U, the d or f electrons at a face may have several states, and no other was sought.", "The slab is bare and stoichiometric. A learned potential (PET-OMat) chose its cut.", "The values leave out spin–orbit coupling.", "The remaining notes are on the crystal's structure and ground state.", "In our tests on oxides, the gap in r²SCAN with a U missed measured ones by 0.5 eV on average, and was about as often too wide as too narrow.", "r²SCAN+U can choose the wrong magnetic order, or give one to a crystal that really has none."], "caution": "Some of these results are doubtful; see the notes after them.", "values": {"mean_surface_energy_J_per_m2": null, "ionisation_energy_eV": null, "electron_affinity_eV": null}, "structure": {"cell": {"a": 5.063, "b": 5.193, "c": 5.382, "alpha": 63.14, "beta": 89.75, "gamma": 61.9}, "sites": [["Zn", "1a", 0, 0, 0], ["Zn", "1a", 0.499, 0.017, 0.459], ["Mn", "1a", 0.7733, 0.4603, 0.3181], ["Ta", "1a", 0.2698, 0.4644, 0.8115], ["O", "1a", 0.0275, 0.5798, 0.0883], ["O", "1a", 0.1905, 0.9177, 0.6325], ["O", "1a", 0.3734, 0.9916, 0.0978], ["O", "1a", 0.5442, 0.3076, 0.587], ["O", "1a", 0.6637, 0.2978, 0.1038], ["O", "1a", 0.8992, 0.5745, 0.58]], "relaxed_in": "r²SCAN+U (U = 1.7 eV on Mn)", "starting_structure": "a calculated one from the Alexandria database", "slab": {"atoms": 100, "thickness_A": 21.3, "surface_cell": {"a": 5.06, "b": 9.96, "gamma": 91.3}}}, "ground_state": {"method": "r²SCAN+U", "program": "dft", "energy_above_hull_meV_per_atom": 56, "magnetic_order": "antiferromagnetic"}, "notes_on_the_results": {"notes": ["As cut, the slab has an electric field inside, from a polar cut or from charge that passes between its sides, and it wasn't relaxed. Another termination of this face needn't have one. Such a field tilts a slab's levels, and makes its energy depend on its thickness. So its figures are unreliable, and none is given as a value.", "The cut breaks 7.9 Mn–O (1.92 to 2.32 Å), 7.9 Zn–O (2.02 to 2.32 Å) and 4.0 Ta–O (2.04 Å) bonds per nm², besides 4.0 Zn–O (2.53 Å) contacts, for the two new faces together."], "on_the_method": {"known_error": "None applies, since it gives no value."}}, "run_times": {"this_property": ["The learned potential PET-OMat, first guess at the structure, which DFT may not use (20 atoms): 13 s on 4 vCPUs (AMD EPYC).", "The learned potential PET-OMat, screening and relaxations of candidate slabs, 6 runs: from 79 s (at most 96 atoms, 1 face) to 8.3 min (at most 96 atoms, 13 faces) on 16 vCPUs, summing to 17 min.", "r²SCAN+U single point, 22 runs (spin-polarised): from 11 s (20 atoms, 72 k-points) to 41 min (100 atoms, 66 k-points, cell with vacuum) on 16 vCPUs, summing to 2.5 h.", "r²SCAN+U relaxation in a fixed cell, 2 runs (spin-polarised): 47 s (20 atoms, 72 k-points, 6 steps) and 10 min (60 atoms, 8 k-points, cell with vacuum, 14 steps) on 16 vCPUs (Intel Xeon).", "r²SCAN+U single point with band energies (20 atoms, 32 k-points, bands at 1 k-point, spin-polarised): 46 s on 4 vCPUs (Intel Xeon).", "HSE06 single point with band energies (20 atoms, 32 k-points, bands at 2 k-points, spin-polarised): 63 s on 16 vCPUs (AMD EPYC).", "Together these used 47 vCPU-hours.", "These runs were for 5 cuts of its faces together."]}}